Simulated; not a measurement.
{"formula": "La4TeSeS2", "space_group": "P2/m", "property": "relaxed structure and formation energy", "method": {"name": "r²SCAN+rVV10", "program": "dft", "known_error": "On compounds with a large volume per atom in our tests, it missed measured formation enthalpies by 0.06 eV per atom and volumes by 1.7% on average. Its competing phases and elements may have used any of our builds. Put on one zero, their energies agreed within 0.13 meV per atom in nine of ten, but about one magnetic run in fifty ended in another state."}, "notes": ["A learned potential took the relaxation's first steps, and DFT finished it. No distortion of lower symmetry was looked for, except any that an order of spins or orbitals brings, so the crystal may be unstable against one.", "The values with spin–orbit coupling rest on a further run, with no atom moved. All the others leave it out.", "The hull is built from a list of measured and predicted phases of these elements, in the same method. Most of those were relaxed by a learned potential and then loosely by DFT, which in a few left the potential's cell as it was.", "The states at the Fermi level are averaged over about 0.1 eV.", "A label such as La1 counts that element's sites, in the structure's order.", "Our list of phases has no other structure of this formula, so none was compared."], "values": {"formation_energy_eV_per_atom": -2.248, "energy_above_hull_meV_per_atom": 14, "cohesive_energy_eV_per_atom": 5.78, "band_gap_eV": 0.0, "states_at_fermi_level_per_eV_per_atom": 0.37, "unenhanced_sommerfeld_coefficient_mJ_per_K2_per_mol_of_atoms": 0.88, "density_g_per_cm3": 6.12, "volume_Å3_per_atom": 28.05, "magnetic_order": "none", "formation_energy_with_spin_orbit_eV_per_atom": -2.246, "band_gap_with_spin_orbit_eV": 0.0, "states_at_fermi_level_with_spin_orbit_per_eV_per_atom": 0.37, "dimensions_of_bonding": 3, "is_polar": false, "nearest_neighbours_Å": {"La–S": 2.87, "La–Se": 3.12, "La–Te": 3.21}, "neighbours": {"La1": "3 S (1 at 2.87 and 2 at 2.97 Å), 2 Se at 3.12 Å, 1 Te at 3.21 Å and 2 La at 3.98 Å [LaS₃Se₂Te octahedron, angles 85 to 94°]", "La2": "3 S (2 at 2.88 and 1 at 2.97 Å), 1 Se at 3.13 Å, 2 Te at 3.21 Å and 3 La (1 at 3.87 and 2 at 3.98 Å) [LaS₃SeTe₂ octahedron, angles 83 to 96°]", "Te": "6 La at 3.21 Å", "Se": "6 La (4 at 3.12 and 2 at 3.13 Å)", "S1": "6 La at 2.97 Å", "S2": "6 La (2 at 2.87 and 4 at 2.88 Å)"}, "lowest_mixture_of_other_formulas": [{"formula": "LaS", "space_group": "Fm-3m", "share_of_atoms": 0.5, "formation_energy_eV_per_atom": -2.466, "structure_is_from": "the Materials Project"}, {"formula": "LaSe", "space_group": "Fm-3m", "share_of_atoms": 0.25, "formation_energy_eV_per_atom": -2.274, "structure_is_from": "the Materials Project"}, {"formula": "LaTe", "space_group": "Fm-3m", "share_of_atoms": 0.25, "formation_energy_eV_per_atom": -1.842, "structure_is_from": "the Materials Project"}], "energy_above_that_mixture_meV_per_atom": 14}, "structure": {"cell": {"a": 7.414, "b": 4.263, "c": 7.512, "beta": 109.06}, "sites": [["La", "2m", 0.2513, 0, 0.7241], ["La", "2n", 0.2705, 0.5, 0.2831], ["Te", "1a", 0, 0, 0], ["Se", "1e", 0.5, 0.5, 0], ["S", "1f", 0, 0.5, 0.5], ["S", "1g", 0.5, 0, 0.5]], "relaxed_in": "r²SCAN+rVV10", "before_relaxation": {"source": "a calculated one from the Alexandria database", "space_group": "P2/m", "cell": {"a": 7.44, "b": 4.27, "c": 7.533, "beta": 109.04}, "sites": [["La", "2m", 0.2513, 0, 0.7244], ["La", "2n", 0.2704, 0.5, 0.2827], ["Te", "1a", 0, 0, 0], ["Se", "1e", 0.5, 0.5, 0], ["S", "1f", 0, 0.5, 0.5], ["S", "1g", 0.5, 0, 0.5]]}}, "notes_on_the_results": {"notes": ["Through its 1 Te, 2 Se and 3 S, La1 shares edges with 12 La, and corners with 6 La (La–S/Se/Te–La 180°). Through its 2 Te, 1 Se and 3 S, La2 shares edges with 12 La, and corners with 6 La (La–S/Se/Te–La 180°).", "The formation energy is relative to double hcp La, trigonal Te, trigonal Se and orthorhombic S₈.", "No lower state came from starting with parallel spins."]}, "run_times": {"relaxation_and_ground_state": ["The learned potential PET-MAD, first guess at the structure, which DFT may not use (8 atoms): 18 s on 4 vCPUs (AMD EPYC).", "r²SCAN+rVV10 single point, 2 runs (8 atoms): 13 s (128 k-points, light settings) and 17 s (48 k-points, spin-polarised) on 4 vCPUs (AMD EPYC).", "r²SCAN+rVV10 single point, 3 runs (8 atoms): from 9 s (128 k-points, spin-polarised, light settings) to 12 s (384 k-points) on 16 vCPUs (AMD EPYC), summing to 31 s.", "r²SCAN+rVV10 relaxation (8 atoms, 168 k-points, 5 steps): 14 s on 16 vCPUs (AMD EPYC).", "r²SCAN+rVV10 single point with band energies (8 atoms, 224 k-points, bands at 311 k-points): 15 s on 16 vCPUs (AMD EPYC).", "r²SCAN+rVV10 single point with density of states (8 atoms, 80 k-points, 640-point k-mesh for the density of states): 13 s on 16 vCPUs (AMD EPYC).", "r²SCAN+rVV10+SOC single point with density of states (8 atoms, 80 k-points, 640-point k-mesh for the density of states): 43 s on 16 vCPUs (AMD EPYC).", "Together these used 34 vCPU-minutes."]}}